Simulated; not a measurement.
{"formula": "Ga2HfBr4Cl2", "space_group": "C2/m", "property": "Bader charges", "method": {"name": "r²SCAN+rVV10, with Bader's analysis of the density", "program": "our DFT code", "known_error": "In our tests on over 100 crystals, our DFT code's and VASP's mean charges of an element differed by 0.01 e in the median, and by about 0.3 e at most, in perchlorates, where our DFT code's match a calculation with all the electrons."}, "notes": ["A Bader charge is not an oxidation state: in a salt it's usually smaller, and in an alloy it also counts how the atoms share the space.", "Our own script averages the atoms' charges, and gives any maximum of the density on a bond between two like atoms of a non-metal or metalloid to those atoms.", "The values leave out spin–orbit coupling.", "The remaining notes are on the crystal's structure and ground state.", "The gap of a halide in r²SCAN+rVV10 is typically 25 to 35% too narrow, by our tests."], "caution": "The crystal's structure or ground state is in some doubt; see the notes after the results.", "values": {"mean_charges_e": {"Ga": 0.73, "Hf": 2.37, "Br": -0.61, "Cl": -0.69}, "mean_basin_volumes_Å3": {"Ga": 26.7, "Hf": 12.1, "Br": 35.2, "Cl": 30.2}}, "structure": {"cell": {"a": 12.014, "b": 7.335, "c": 6.207, "beta": 101.67}, "sites": [["Ga", "4i", 0.2886, 0, 0.7747], ["Hf", "2a", 0, 0, 0], ["Br", "8j", 0.0997, 0.2492, 0.8037], ["Cl", "4i", 0.1615, 0, 0.3054]], "relaxed_in": "r²SCAN+rVV10", "starting_structure": "a calculated one from the Alexandria database"}, "ground_state": {"method": "r²SCAN+rVV10", "program": "our DFT code", "energy_above_hull_meV_per_atom": 61, "magnetic_order": "none"}, "notes_on_the_results": {"notes": ["The remaining notes are on the crystal's structure and ground state.", "The crystal's relaxation moved far from the starting structure."]}, "run_times": {"this_property": ["Our DFT code, r²SCAN+rVV10 single point with Bader charges (9 atoms, 150 k-points): 42 s on 4 vCPUs (Intel Xeon)."]}}